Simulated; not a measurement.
{"formula": "FeSnF4", "space_group": "C2/c", "property": "effective masses", "method": {"name": "r²SCAN+U without spin–orbit coupling or phonons, as the bare bands' conductivity masses, averaged over each edge's carriers at 300 K", "program": "The DFT code and BoltzTraP2 26.3.1"}, "notes": ["A carrier's mass is the harmonic mean over directions.", "The distance to the next band is the least at one k-point, among the states within 0.1 eV of the edge.", "Spin–orbit coupling on its heavy atoms can change the masses markedly.", "The moments are held in their order, which a real crystal may have lost at 300 K. Another order, even of nearly the same energy, can halve or double a heavy mass.", "These masses can depend strongly on the U, and with the same U two codes differed by a quarter in one of our tests. Real carriers in such a crystal may hop as small polarons, which are left out.", "The remaining notes are on the crystal's structure and ground state.", "In our tests on five chlorides and bromides, the gap in r²SCAN with a U was up to 1.5 eV too narrow. We have tested no fluoride, whose gap may be several eV too narrow.", "r²SCAN+U can choose the wrong magnetic order, or give one to a crystal that really has none."], "caution": "Some of these results are doubtful; see the notes after them.", "values": {"electron_mass_mₑ": 0.9, "electron_masses_by_direction_mₑ": {"along c": 0.38, "along b": 1.5, "normal to the bc plane": 14}, "electron_density_of_states_mass_mₑ": 1.7, "effective_density_of_conduction_states_at_300_K_per_cm3": 5.4e+19, "distance_to_the_next_conduction_band_of_its_spin_eV": 0.0, "hole_mass_mₑ": 7.6, "hole_masses_by_direction_mₑ": {"at 14° from [10−1]": 4.1, "at 29° from [101]": 12, "along b": 15}, "hole_density_of_states_mass_mₑ": 6.0, "effective_density_of_valence_states_at_300_K_per_cm3": 3.7e+20, "distance_to_the_next_valence_band_of_its_spin_eV": 0.0}, "structure": {"cell": {"a": 12.819, "b": 4.864, "c": 5.625, "beta": 102.21}, "sites": [["Fe", "4c", 0.25, 0.25, 0], ["Sn", "4e", 0, 0.2439, 0.25], ["F", "8f", 0.0895, 0.4271, 0.9516], ["F", "8f", 0.1924, 0.0549, 0.2774]], "relaxed_in": "r²SCAN+U (U = 2.5 eV on Fe)", "starting_structure": "a calculated one from the Alexandria database"}, "ground_state": {"method": "r²SCAN+U", "program": "dft", "energy_above_hull_meV_per_atom": 24, "magnetic_order": "antiferromagnetic"}, "notes_on_the_results": {"notes": ["The magnetic cell is twice as large as the crystal's primitive cell. That folds the bands, so the next band can be the same one, brought from another wavevector.", "The remaining notes are on the crystal's structure and ground state.", "The crystal's relaxation moved far from the starting structure.", "The crystal's relaxation began in space group Cc with 12 atoms in the primitive cell, and ended within 0.03 Å of the higher symmetry of space group C2/c.", "Another structure of this formula, one from Alexandria in space group P-1, lies 5 meV per atom below the crystal."], "on_the_method": {"known_error": "We have no test on magnets or on bands as narrow as its holes', whose masses depend strongly on the functional and the U, and whose real carriers often hop as small polarons."}}, "run_times": {"this_property": ["r²SCAN+U single point with band energies, 5 runs (24 atoms, 120 k-points, spin-polarised): from 28 s (bands at 52 k-points) to 1.8 min (bands at 320 k-points) on 16 vCPUs (AMD EPYC), summing to 6.0 min.", "BoltzTraP2, band interpolation and Boltzmann transport (24 atoms, 8 bands, 524 irreducible k-points): 5 s on 4 vCPUs (Intel Xeon).", "Together these used 97 vCPU-minutes."]}}